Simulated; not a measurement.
{"formula": "Cu2HgGeSe2S2", "space_group": "Fmm2", "property": "band gap", "method": {"name": "HSE06, without phonons or spin–orbit coupling, but for the values that name the coupling", "program": "dft", "known_error": "In our tests on 80 compounds of Cu or Ag, HSE06 missed the measured gap by 0.35 eV on average, and was usually too narrow."}, "notes": ["HSE06's band edges were sought on its k-mesh, at points where the ground state's bands lie at or near their edges, and where its own levels pointed to a narrower gap. So a place that symmetry doesn't fix is usually taken from those bands, and is only rough.", "The change that spin–orbit coupling makes to the gap is from HSE06 made self-consistent with it.", "Coordinates of k are in the reciprocal axes of the conventional cell."], "values": {"band_gap_eV": 0.84, "gap_type": "indirect, but nearly direct", "valence_top_at": "near k = (0.04, 0.03, 0.04)", "conduction_bottom_at": "Γ", "least_direct_gap_eV": 0.85, "least_direct_gap_at": "Γ", "band_gap_with_spin_orbit_eV": 0.8, "least_direct_gap_with_spin_orbit_eV": 0.82}, "structure": {"cell": {"a": 7.966, "b": 8.006, "c": 10.794}, "sites": [["Cu", "8b", 0.25, 0.25, 0], ["Hg", "4a", 0, 0, 0.2334], ["Ge", "4a", 0, 0, 0.7306], ["Se", "8c", 0, 0.2288, 0.8725], ["S", "8d", 0.2246, 0, 0.6008]], "relaxed_in": "r²SCAN", "starting_structure": "a calculated one from the Open Quantum Materials Database"}, "ground_state": {"method": "r²SCAN", "program": "dft", "energy_above_hull_meV_per_atom": 23, "band_gap_eV": 0.22, "band_gap_with_spin_orbit_eV": 0.19, "magnetic_order": "none"}, "notes_on_the_results": {"notes": ["At their nearest, the two edges' k-points lie 0.05 Å⁻¹ apart.", "The coupling changes the ground state's gap, and its direct gaps on average, by so little that the bands are taken not to be inverted by it."]}, "run_times": {"this_property": ["HSE06 single point with band energies, 4 runs (8 atoms): from 25 s (75 k-points, bands at 3 k-points) to 51 s (5×5×5 k-mesh, bands at 4 k-points) on 16 vCPUs (AMD EPYC), summing to 2.6 min.", "HSE06 single point, 2 runs (8 atoms): 31 s (75 k-points) and 48 s (5×5×5 k-mesh) on 16 vCPUs (AMD EPYC).", "HSE06+SOC single point with band energies, 2 runs (8 atoms, 75 k-points): 4.7 min (bands at 2 k-points) and 4.9 min (bands at 4 k-points) on 16 vCPUs (AMD EPYC).", "Together these used 3.6 vCPU-hours."]}}